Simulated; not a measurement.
{"formula": "NaSr2IrO6", "space_group": "P2_1/c", "property": "magnetic ground state among collinear orders", "method": {"name": "r²SCAN", "program": "The DFT code, and the DFT code for spin–orbit coupling, in r²SCAN's locally collinear form", "known_error": "On insulators without a U in our tests, it told rightly whether a magnet has a net moment or is an antiferromagnet in 124 of 135, missed measured ordered moments by 0.4 μB on average, and gave an order to 9 of 22 that really have none. Its competing phases and elements may have used any of our builds. Put on one zero, their energies agreed within 0.13 meV per atom in nine of ten, but about one magnetic run in fifty ended in another state."}, "notes": ["The moments are spins alone, and a site's is that within a sphere whose radius is about 0.4 of its atom's shortest bond. That holds only a third to three quarters of a 4d or 5d ion's spin.", "A label such as O1 counts that element's sites, in the structure's order.", "The values with spin–orbit coupling rest on a further run, with no atom moved and the spins started along c. All the others leave it out.", "The magnetic orders were compared without spin–orbit coupling, which is strong on Ir, and can change which is lowest."], "caution": "Some of these results are doubtful; see the notes after them.", "values": {"magnetic_order": "antiferromagnetic", "kind_of_order_is_decided_in_this_method": true, "net_moment_μB_per_formula_unit": 0.0, "site_moments_μB": {"Ir": [0.74, -0.74], "O1": [0.15, -0.15], "O2": [0.07, -0.07], "O3": [0.11, -0.11]}, "with_spin_orbit": {"sizes_of_spin_moments_μB": {"Ir": 0.66, "O": {"from": 0.09, "to": 0.14}}}, "without_it_on_the_same_k_points": {"sizes_of_spin_moments_μB": {"Ir": 0.74, "O": {"from": 0.07, "to": 0.15}}}, "list_of_orders": [{"order": "the ground state's order (spins opposed in all of the Ir–Ir pairs at 5.69 Å, half at 5.74 Å and none at 5.86 Å)", "energy_meV_per_magnetic_atom": -4.3}, {"order": "parallel spins", "energy_meV_per_magnetic_atom": 0}, {"order": "spins opposed in none of the Ir–Ir pairs at 5.69 Å, half at 5.74 Å and none at 5.86 Å", "energy_meV_per_magnetic_atom": 7.0}, {"order": "spins opposed in none of the Ir–Ir pairs at 5.69 Å, half at 5.74 Å and all at 5.86 Å", "energy_meV_per_magnetic_atom": 13.2}]}, "structure": {"cell": {"a": 5.693, "b": 5.858, "c": 9.844, "beta": 125.16}, "sites": [["Na", "2a", 0, 0, 0], ["Sr", "4e", 0.2361, 0.0534, 0.7479], ["Ir", "2d", 0.5, 0, 0.5], ["O", "4e", 0.1883, 0.184, 0.4596], ["O", "4e", 0.2792, 0.7331, 0.4564], ["O", "4e", 0.3508, 0.0223, 0.2725]], "relaxed_in": "r²SCAN", "starting_structure": "a calculated one from the Alexandria database"}, "ground_state": {"method": "r²SCAN", "program": "The DFT code, and the DFT code for spin–orbit coupling, in r²SCAN's locally collinear form", "energy_above_hull_meV_per_atom": 0}, "notes_on_the_results": {"notes": ["By their coarse meshes of k-points, the list's energies can be several meV off.", "Spins are opposed in all of the Ir–Ir pairs at 5.69 Å and in half at 5.73 Å. The spins form alternating (1 0 −2) layers, 4.6 Å apart.", "This is the lowest state found from nine collinear starts. The list's distances and energies, per Ir, are from rougher runs with fewer k-points, on the structure relaxed from parallel spins. With the two compared states relaxed and with the full k-points, this state lies 4.9 meV per Ir below parallel spins. The list leaves out further states, from +6.7 up.", "Without a U, the gap in r²SCAN of a compound with moments on an open d shell can be several times too narrow.", "The two runs' gaps are 0.16 eV with the coupling and 0.15 eV without it. The gap with the coupling is given as it stands, so its difference from the ground state's own gap includes the change of PAW data. The spins' common axis was held where it started, and another may be lower in energy.", "With spin–orbit coupling, Ir's spin density can point many ways within each atom, and r²SCAN has no unique form for that. The run with it takes the locally collinear form, which follows the spin's direction at each point. The gap and Ir's spin can depend strongly on that choice, and on the code. The projected form, which is the DFT code's default and takes only the spin along one axis, tends to give narrower gaps, and the multicollinear form wider ones. None is known to be the most accurate.", "The integral of the spin density's size, whatever its direction, is 1.89 μB per formula unit with the coupling and 2.03 without it."]}}